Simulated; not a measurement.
{"formula": "V4CuAuC2", "space_group": "P-6m2", "property": "plasma frequency and Fermi velocity", "method": {"name": "r²SCAN", "program": "The DFT code and BoltzTraP2 26.3.1", "known_error": "In our tests on 28 metals, its plasma frequencies missed the measured ones by 13% in the median and were mostly too high, most of all in the magnets Fe and FeSn, at 1.7 and 2.6 times the measured."}, "notes": ["BoltzTraP2 interpolated the bands from 408 irreducible k-points. The sums over the Fermi surface are at 300 K, without spin–orbit coupling. The plasma frequency is Drude's, unscreened. All electrons are taken to have one mean free path λ, which isn't calculated. Correlations that make electrons heavier are left out."], "structure": {"cell": {"a": 2.902, "c": 12.998}, "sites": [["V", "2g", 0, 0, 0.3262], ["V", "2h", "1/3", "2/3", 0.1589], ["Cu", "1a", 0, 0, 0], ["Au", "1d", "1/3", "2/3", 0.5], ["C", "2i", "2/3", "1/3", 0.2426]], "relaxed_in": "r²SCAN", "starting_structure": "a calculated one from the Open Quantum Materials Database"}, "values": {"plasma_frequency_eV": 3.99, "rms_fermi_velocity_1e5_m_per_s": 3.24, "resistivity_times_mean_free_path_1e-16_ohm_m2": 10.7, "lowest_plasma_frequency_eV": 3.87, "highest_plasma_frequency_eV": 4.21, "resistivity_times_mean_free_path_along_best_axis_1e-16_ohm_m2": 10.2, "resistivity_times_mean_free_path_along_worst_axis_1e-16_ohm_m2": 11.8}, "ground_state": {"method": "r²SCAN", "program": "dft", "energy_above_hull_meV_per_atom": 95, "magnetic_order": "none"}, "notes_on_the_results": {"notes": ["The plasma frequency is 3.87 eV in the ab plane and 4.21 along c, with a root mean square of 3.99. On their own k-mesh, these sums have 0.69 states per eV and atom at the Fermi level.", "The resistivity times λ is 10.2 × 10⁻¹⁶ Ω m² in the ab plane and 11.8 along c, with a harmonic mean of 10.7."]}, "run_times": {"this_property": ["r²SCAN single point with band energies, 2 runs (8 atoms, 588 k-points): 29 s (bands at 90 k-points) and 39 s (bands at 168 k-points) on 4 vCPUs (Intel Xeon).", "r²SCAN single point with band energies, 3 runs (8 atoms, 588 k-points): from 10 s (bands at 320 k-points) to 19 s (bands at 408 k-points) on 16 vCPUs, summing to 39 s.", "BoltzTraP2, band interpolation and Boltzmann transport, 3 runs (8 atoms, 7 bands): from 4 s (90 irreducible k-points) to 5 s (408 irreducible k-points) on 4 vCPUs (Intel Xeon), summing to 13 s.", "Together these used 16 vCPU-minutes."]}}